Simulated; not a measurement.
{"formula": "BaAgSeF", "space_group": "P4/nmm", "property": "self-trapping of a carrier as a small polaron", "of": {"carrier": "electron"}, "method": {"name": "r²SCAN supercell at one k-point, searched from several distortions in PBEsol, with the carrier's self-interaction avoided by taking its energy from an orbital of the distorted, neutral cell and its forces from a run with a twentieth of it, and corrected for the cell's size", "program": "VASP 6.6.1, with our DFT code for the permittivities, and pydefect 0.10.1 for the correction", "known_error": "In 34 cases in oxides and halides, of which only three were free holes, it agreed with measurement on whether a carrier traps itself."}, "notes": ["A starting distortion around a single atom was calculated for Ag and Ba, and for no other element.", "The remaining notes are on the crystal's structure and ground state.", "r²SCAN puts Cu's and Ag's filled d levels too high, so such a compound's gap is typically 0.6 to 1.1 eV too narrow, and can close."], "values": {"trapping_energy_eV": 0.0}, "structure": {"origin_choice": 2, "cell": {"a": 4.354, "c": 9.489}, "sites": [["Ag", "2a", 0.75, 0.25, 0], ["Ba", "2c", 0.25, 0.25, 0.3411], ["Se", "2c", 0.25, 0.25, 0.8185], ["F", "2b", 0.75, 0.25, 0.5]], "relaxed_in": "r²SCAN", "starting_structure": "a calculated one from the Materials Project"}, "ground_state": {"method": "r²SCAN", "program": "our DFT code", "energy_above_hull_meV_per_atom": 0, "magnetic_order": "none"}, "notes_on_the_results": {"notes": ["The supercell has 48 atoms, and its images lie 9.7 Å apart. In that cell, at one mean-value k-point, away from Γ, VASP relaxed three starting distortions with PBEsol, in which none bound the electron, and then the likeliest of them with r²SCAN. In r²SCAN, at that k-point, the undistorted cell's lowest empty orbital is 54% on Se, 31% on Ag and 12% on Ba, counting only what lies within spheres about the atoms, which would miss much of it if it is s-like.", "No self-trapped electron was found. Held on and around one Ag (one with 4 Se neighbours), it costs 0.39 eV more than a free electron at the conduction-band bottom, and is on the verge of spreading out. So the trapping energy is given as 0. A large polaron, wider than the cell, isn't ruled out."]}, "run_times": {"this_property": ["Our DFT code, r²SCAN single point (8 atoms, 64 k-points): 11 s on 4 vCPUs (AMD EPYC).", "Our DFT code, r²SCAN DFPT Γ-point phonons, permittivity and Born charges with their ground state (8 atoms, 72 k-points, further k-points of its own for the field's response): 31 s on 16 vCPUs (AMD EPYC).", "pydefect, finite-size charge corrections: 5 s on 4 vCPUs (AMD EPYC)."]}}